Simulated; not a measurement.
{"formula": "Ca2Mg2GeSi", "space_group": "P4mm", "property": "electric field gradients and quadrupole couplings", "method": {"name": "r²SCAN", "program": "dft", "known_error": "In our tests on 74 crystals, 83 quadrupole couplings of various elements lay typically 10% from the measured ones, and within 25% four times in five, though small ones can be far off."}, "notes": ["The gradients are for atoms at rest. Vzz is the tensor's principal value of largest size. A coupling is the size of eQVzz/h, for the isotope's tabulated quadrupole moment Q (Stone, IAEA, INDC(NDS)-0833, 2021). A site's number counts its element's sites in the structure's order."], "caution": "Some of these results are doubtful; see the notes after them.", "values": {"sites": {"Ca1": {"Vzz_1e21_V_per_m2": 0.75, "asymmetry": 0.0, "isotope": "43Ca", "quadrupole_coupling_size_MHz": 0.742, "highest_NQR_line_MHz": 0.159}, "Ca2": {"Vzz_1e21_V_per_m2": 0.66, "asymmetry": 0.0, "isotope": "43Ca", "quadrupole_coupling_size_MHz": 0.656, "highest_NQR_line_MHz": 0.14}, "Mg": {"Vzz_1e21_V_per_m2": 0.153, "asymmetry": 0.93, "Vzz_axis": "at right angles to c", "isotope": "25Mg", "quadrupole_coupling_size_MHz": 0.739, "highest_NQR_line_MHz": 0.197}, "Ge": {"Vzz_1e21_V_per_m2": 3.73, "asymmetry": 0.0, "isotope": "73Ge", "quadrupole_coupling_size_MHz": 17.7, "highest_NQR_line_MHz": 2.94}, "Si": {"Vzz_1e21_V_per_m2": 1.12, "asymmetry": 0.0}}}, "structure": {"cell": {"a": 4.391, "c": 7.295}, "sites": [["Ca", "1a", 0, 0, 0], ["Ca", "1b", 0.5, 0.5, 0.3086], ["Mg", "2c", 0.5, 0, 0.6554], ["Ge", "1a", 0, 0, 0.4214], ["Si", "1b", 0.5, 0.5, 0.8853]], "relaxed_in": "r²SCAN", "starting_structure": "a calculated one from the Open Quantum Materials Database"}, "ground_state": {"method": "r²SCAN", "program": "dft", "energy_above_hull_meV_per_atom": 24, "magnetic_order": "none"}, "notes_on_the_results": {"notes": ["Where the asymmetry is near 1, Vzz's sign and axis say little.", "The remaining notes are on the crystal's structure and ground state.", "In r²SCAN, a gap as narrow as this crystal's is often half the real one, or less."]}, "run_times": {"this_property": ["r²SCAN single point with electric field gradients (6 atoms, 294 k-points): 7 s on 4 vCPUs (AMD EPYC)."]}}